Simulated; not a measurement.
{"formula": "Ni2PtAl3", "space_group": "P4/mmm", "property": "electric field gradients and quadrupole couplings", "method": {"name": "r²SCAN", "program": "our DFT code", "known_error": "In our tests on 74 crystals, 83 quadrupole couplings of various elements lay typically 10% from the measured ones, and within 25% four times in five, though small ones can be far off."}, "notes": ["The gradients are for atoms at rest. Vzz is the tensor's principal value of largest size. A coupling is the size of eQVzz/h, for the isotope's tabulated quadrupole moment Q (Stone, IAEA, INDC(NDS)-0833, 2021). A site's number counts its element's sites in the structure's order. The gradients are calculated with harder PAW data than usual, which can change the gradients at elements other than Pt by about a tenth.", "Spin–orbit coupling is left out, which can move the gradients at and beside Pt. In our tests it moved some heavy elements' by next to nothing, and Bi's in Bi₂Se₃ by over half.", "The gradient at Pt is what is left of large parts that cancel. In our repeats of gradients over 0.3 × 10²¹ V/m² that passed our other checks, our DFT code's and VASP's sizes differed by over a quarter at 3 of 36 sites of Pd and 12 of 55 of Pt.", "The gradient at Ni is less sure than the known error says. In our repeats of gradients over 0.3 × 10²¹ V/m² that passed our other checks, our DFT code's and VASP's sizes differed by over a quarter at 17 of 48 sites of Ni and 12 of 44 of Ir, against 4% of all others."], "caution": "Some of these results are doubtful; see the notes after them.", "structure": {"cell": {"a": 2.929, "c": 8.834}, "sites": [["Ni", "2g", 0, 0, 0.3405], ["Pt", "1a", 0, 0, 0], ["Al", "1d", 0.5, 0.5, 0.5], ["Al", "2h", 0.5, 0.5, 0.1851]], "relaxed_in": "r²SCAN", "starting_structure": "a calculated one from the Materials Project"}, "values": {"sites": {"Ni": {"Vzz_1e21_V_per_m2": -0.22, "asymmetry": 0.0, "isotope": "61Ni", "quadrupole_coupling_size_MHz": 0.857, "highest_NQR_line_MHz": 0.428}, "Al1": {"Vzz_1e21_V_per_m2": -0.12, "asymmetry": 0.0, "isotope": "27Al", "quadrupole_coupling_size_MHz": 0.433, "highest_NQR_line_MHz": 0.13}, "Al2": {"Vzz_1e21_V_per_m2": -0.06, "asymmetry": 0.0, "isotope": "27Al", "quadrupole_coupling_size_MHz": 0.197, "highest_NQR_line_MHz": 0.059}}}, "ground_state": {"method": "r²SCAN", "program": "our DFT code", "energy_above_hull_meV_per_atom": 48, "magnetic_order": "none"}, "notes_on_the_results": {"notes": ["At Pt, a coarser mesh of k-points changes the gradient by 23%.", "By Löwdin's projections, Pt's d orbitals hold 9.08 electrons, and dxy + dx²−y² − (dxz + dyz)/2 − dz² is +0.02, with z along the axis of Vzz. These counts move charge from anions to cations, so they compare only between sites with like neighbours, and to about 0.03 electron. A positive imbalance makes Vzz more positive, but uneven p orbitals, which aren't counted, often outweigh it.", "At Ni, Al1 and Al2, a coarser mesh of k-points may change the gradient by up to a quarter, or by 0.04 × 10²¹ V/m² where it is small.", "The remaining notes are on the crystal's structure and ground state.", "Another structure of this formula, one from Alexandria in space group P-3m1, lies 15 meV per atom below the crystal."]}, "run_times": {"this_property": ["Our DFT code, r²SCAN single point with electric field gradients (6 atoms, 5,292 k-points, 800 eV cutoff): 25 s on 16 vCPUs (Intel Xeon).", "Our DFT code, r²SCAN single point with electric field gradients (6 atoms, 2,250 k-points, 800 eV cutoff): 66 s on 4 vCPUs (Intel Xeon).", "Our DFT code, r²SCAN single point (6 atoms, 1,152 k-points): 26 s on 4 vCPUs (Intel Xeon).", "Together these used 13 vCPU-minutes."]}}